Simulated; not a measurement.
{"material": "amorphous SiO₂/largely crystalline HfO₂ with an oxide layer of 50% Y and 50% Zr", "family": "dipole layers between amorphous silica and largely crystalline hafnia", "design": {"dopant": "Y", "codopant": "Zr", "share": 50}, "added_cations_1e14_per_cm2": {"Y": 3.63, "Zr": 3.63}, "method": "Learned potentials made this structure. NEP89 quenched the two films, and PET-MAD relaxed them, and then, with every mass set to 25 u, melted the middle of the stack at 5000 K, held it at 3200 K for 4.5 ps, cooled it to 1400 K in 9 ps and then to 100 K, and relaxed it. r²SCAN at 500 eV (PAW, Γ point, dipole correction) then relaxed it for up to 12 steps, towards 0.12 eV/Å. Atoms tagged 0 stayed where the potentials put them, and those tagged 2 moved as one body. The undoped stacks' and crystalline oxides' values were calculated beforehand in the DFT code, with the same PAW files. A threshold shift is the vacuum step of a blank, which is the same stack with a layer of HfO₂, less this stack's.", "check_against_measurements": "This method missed its check: for six elements, differences between mean shifts were 0.32 V off, where 0.25 was allowed and predicting no change gives 0.44. That supports a large change's direction, and not its size. The other quantities are unchecked. Measured with Y alone, in other stacks: −0.14 V for 0.1 nm of its oxide, and −0.22 V for 0.7 nm (Zheng et al., IEEE Transactions on Electron Devices, 2022). No measured shift was compared for Zr.", "limits": "There is no silicon channel, gate metal or fixed charge, and the layer was put at the interface by hand. The potentials have no explicit long-range electrostatics. PET-MAD's energies favour large dipoles more than r²SCAN's do, so it probably exaggerates differences between layers. The slab's free faces can set its gap. The melt's height is fixed by an assumed volume for each oxide, which the added thickness mostly repeats.", "note": "This is one small glass. Its step scatters from glass to glass by 0.6 to 1.2 V, depending on the layer, so only the mean of many is a prediction. A state's shares are as the DFT code divides it among the atoms, and another division would give other shares.", "zero_of_the_shifts": "The blank only adds HfO₂ to HfO₂, which should shift nothing, yet its vacuum step lies 0.26 ± 0.05 V from that of the stack with no layer, for an unknown cause. So the zero of these shifts is unsure by about that much, and those from the blank were mostly more negative than the measured ones.", "threshold_shift_of_all_cells_V": {"mean": -0.286, "standard_error": 0.068, "cells": 128, "mean_from_the_stack_with_no_layer": -0.021}, "r2SCAN": {"vacuum_step_hafnia_less_silica_eV": -0.92, "slab_gap_eV": 4.091, "highest_filled_state_shares": {"O": 0.95, "Si": 0.0, "Hf": 0.05, "Zr": 0.0, "Y": 0.0}, "lowest_empty_state_shares": {"O": 0.34, "Si": 0.02, "Hf": 0.05, "Zr": 0.48, "Y": 0.1}, "threshold_shift_V": -0.449, "largest_force_left_eV_per_angstrom": 0.107, "dopants": {"Y": {"effective_coordination_number": 5.83, "oxygen_bond_angstrom": 2.306, "share_of_its_oxygens_on_Si": 0.5, "share_of_its_oxygens_on_Hf": 0.5}, "Zr": {"effective_coordination_number": 5.36, "oxygen_bond_angstrom": 2.081, "share_of_its_oxygens_on_Si": 0.68, "share_of_its_oxygens_on_Hf": 0.21}}, "Si_O_Si_bridges": 40, "oxygens_on_one_Si": 17, "O_O_bonds": 0}, "structure_from_the_learned_potentials": {"cell_angstrom": [10.5, 10.5, 29.0], "elements": "O O Si O O O O Si Si O O Si O O O Si O O Si Si Si O O Si O O O Si O O Si Si O O O O O Si Si O O O Si Si O O Si O O Si O O O O O O O O O Si O Si Si O O O O Si Si O O Si Hf O O O Hf Hf O O O Hf O Hf O Hf Hf O O Hf Hf O O O O Hf O O O O Hf Hf O Hf Hf O O O O O O O O O Hf Hf Hf Hf O O O O O Hf O O Hf O O O O Hf O O O Hf Hf O O O Hf O O O O O O O O Zr Y O O Zr Y Y O O O O Zr Y O Zr O O", "tags": "1000101110101100011011011111001100111011010100010001010111100101000010001122121211112122222221222112121221121122111212221221111111121222112212211111111111111111111111", "positions_angstrom": [[0.832, 6.64, 11.841], [0.514, 7.755, 7.939], [7.578, 5.099, 5.977], [5.448, 2.96, 7.331], [1.308, 4.501, 17.175], [6.96, 9.418, 5.76], [7.973, 0.001, 10.567], [9.503, 3.135, 12.614], [2.837, 0.403, 9.47], [1.35, 4.02, 5.393], [2.849, 8.859, 14.941], [0.034, 3.964, 6.377], [1.569, 1.002, 10.323], [3.13, 7.496, 18.188], [3.249, 5.728, 5.623], [6.077, 6.374, 8.231], [7.47, 6.648, 5.403], [9.904, 6.104, 9.738], [1.67, 1.517, 11.87], [3.808, 7.034, 6.387], [6.013, 2.741, 10.655], [9.342, 3.23, 14.268], [5.039, 7.69, 5.558], [9.351, 1.764, 15.108], [0.556, 7.065, 17.835], [7.279, 2.376, 9.668], [3.108, 2.32, 11.904], [5.612, 6.632, 11.105], [6.71, 7.757, 7.664], [0.316, 5.029, 7.569], [7.856, 0.864, 9.218], [4.045, 8.884, 11.536], [4.504, 6.445, 7.761], [2.979, 3.756, 7.464], [0.321, 2.3, 12.213], [3.662, 10.184, 10.666], [9.574, 4.582, 11.936], [4.164, 3.02, 8.288], [9.878, 6.069, 11.365], [8.802, 7.035, 12.038], [4.05, 3.232, 5.14], [1.997, 6.304, 9.4], [5.555, 2.891, 5.725], [1.28, 6.053, 16.743], [9.461, 0.794, 8.571], [3.743, 1.508, 8.697], [9.966, 0.881, 7.042], [5.281, 8.179, 10.783], [0.534, 10.145, 6.729], [2.902, 4.169, 5.873], [2.411, 9.718, 8.468], [6.364, 6.094, 9.793], [6.595, 4.036, 5.213], [4.162, 5.883, 11.182], [0.008, 2.388, 6.765], [7.396, 8.906, 13.091], [8.108, 2.388, 12.317], [6.348, 6.492, 12.544], [2.825, 7.795, 11.727], [0.559, 6.25, 8.58], [9.084, 4.483, 5.811], [7.659, 7.323, 13.166], [1.488, 8.949, 7.383], [4.81, 3.476, 9.739], [8.576, 0.774, 6.231], [6.12, 1.372, 5.55], [6.996, 5.216, 7.512], [7.029, 0.372, 6.486], [2.337, 6.257, 10.995], [2.605, 8.134, 6.497], [6.599, 0.377, 8.11], [6.583, 7.89, 6.04], [3.773, 4.058, 15.921], [3.402, 9.896, 17.471], [6.522, 5.522, 23.852], [1.602, 0.274, 22.046], [4.639, 4.045, 19.772], [2.714, 9.02, 22.328], [2.788, 6.41, 16.105], [9.379, 3.772, 21.847], [5.604, 2.527, 18.91], [1.726, 4.056, 19.098], [0.17, 5.298, 19.687], [9.14, 3.929, 19.752], [4.079, 2.024, 23.816], [1.653, 9.026, 18.523], [0.127, 0.27, 23.433], [4.132, 0.274, 21.852], [9.328, 2.023, 23.807], [2.716, 2.023, 22.336], [7.963, 5.521, 22.324], [9.326, 5.526, 23.803], [6.523, 9.016, 23.852], [5.839, 7.853, 17.033], [1.27, 2.022, 23.86], [5.378, 0.268, 23.437], [4.13, 3.77, 21.852], [1.401, 0.47, 18.913], [2.062, 0.5, 13.102], [6.849, 3.769, 22.045], [4.228, 7.381, 19.832], [5.377, 7.268, 23.43], [0.026, 8.989, 19.738], [5.377, 3.77, 23.438], [7.965, 2.02, 22.329], [8.172, 5.668, 20.22], [2.954, 5.387, 20.235], [1.6, 3.772, 22.046], [8.323, 7.442, 17.904], [5.559, 5.786, 19.319], [9.377, 7.27, 21.841], [6.85, 0.27, 22.042], [0.22, 2.658, 19.417], [2.776, 8.813, 20.263], [7.395, 1.839, 18.061], [0.125, 3.771, 23.435], [3.931, 8.202, 16.53], [2.713, 5.523, 22.33], [1.269, 5.524, 23.854], [9.381, 0.275, 21.845], [6.237, 1.045, 13.894], [4.128, 7.269, 21.846], [6.522, 2.018, 23.856], [3.97, 1.197, 18.265], [8.614, 0.182, 18.328], [8.267, 2.026, 20.081], [10.069, 0.567, 19.719], [7.959, 3.894, 18.102], [3.063, 2.506, 19.785], [4.422, 2.862, 14.147], [8.024, 2.01, 16.073], [0.124, 7.271, 23.427], [8.066, 8.723, 20.177], [1.596, 7.272, 22.035], [4.08, 9.019, 23.802], [7.963, 9.02, 22.322], [6.998, 9.102, 18.498], [5.986, 0.343, 17.864], [6.847, 7.27, 22.035], [1.271, 9.018, 23.852], [9.501, 7.212, 19.664], [9.329, 9.022, 23.797], [4.078, 5.524, 23.807], [7.999, 6.869, 14.677], [0.377, 6.241, 15.399], [4.514, 9.486, 12.946], [5.496, 8.808, 19.656], [3.604, 2.136, 16.649], [3.17, 5.083, 14.094], [7.626, 0.28, 12.544], [6.68, 3.146, 14.18], [0.232, 8.666, 14.167], [5.703, 4.497, 15.937], [3.808, 4.179, 12.436], [6.774, 5.753, 17.482], [1.846, 7.099, 13.924], [5.653, 1.301, 11.389], [9.078, 0.55, 14.04], [0.622, 9.363, 16.705], [5.892, 3.754, 11.978], [4.405, 0.983, 12.993], [9.567, 7.873, 15.914], [3.669, 4.342, 18.021], [1.162, 10.182, 14.95], [2.155, 4.7, 11.478], [0.305, 1.445, 15.682]]}, "structure_after_r2SCAN": {"cell_angstrom": [10.5, 10.5, 29.0], "elements": "O O Si O O O O Si Si O O Si O O O Si O O Si Si Si O O Si O O O Si O O Si Si O O O O O Si Si O O O Si Si O O Si O O Si O O O O O O O O O Si O Si Si O O O O Si Si O O Si Hf O O O Hf Hf O O O Hf O Hf O Hf Hf O O Hf Hf O O O O Hf O O O O Hf Hf O Hf Hf O O O O O O O O O Hf Hf Hf Hf O O O O O Hf O O Hf O O O O Hf O O O Hf Hf O O O Hf O O O O O O O O Zr Y O O Zr Y Y O O O O Zr Y O Zr O O", "tags": "1000101110101100011011011111001100111011010100010001010111100101000010001122121211112122222221222112121221121122111212221221111111121222112212211111111111111111111111", "positions_angstrom": [[0.786, 6.618, 11.723], [0.514, 7.755, 7.939], [7.578, 5.099, 5.977], [5.448, 2.96, 7.331], [1.416, 4.813, 16.678], [6.96, 9.418, 5.76], [7.931, -0.016, 10.583], [9.466, 3.18, 12.418], [2.797, 0.436, 9.417], [1.35, 4.02, 5.393], [2.782, 9.301, 14.612], [0.034, 3.964, 6.377], [1.479, 1.042, 10.149], [3.235, 7.7, 17.696], [3.249, 5.728, 5.623], [6.077, 6.374, 8.231], [7.47, 6.648, 5.403], [9.84, 6.19, 9.656], [1.648, 1.631, 11.656], [3.808, 7.034, 6.387], [6.057, 2.824, 10.581], [9.382, 3.421, 14.038], [5.039, 7.69, 5.558], [9.418, 2.038, 14.973], [0.669, 7.33, 17.537], [7.328, 2.397, 9.623], [3.104, 2.363, 11.619], [5.552, 6.69, 10.996], [6.71, 7.757, 7.664], [0.316, 5.029, 7.569], [7.855, 0.856, 9.22], [4.028, 8.889, 11.363], [4.504, 6.445, 7.761], [2.979, 3.756, 7.464], [0.304, 2.387, 12.03], [3.61, 10.275, 10.663], [9.44, 4.56, 11.636], [4.164, 3.02, 8.288], [9.811, 6.082, 11.266], [8.732, 6.979, 12.036], [4.05, 3.232, 5.14], [2.01, 6.289, 9.313], [5.555, 2.891, 5.725], [1.253, 6.386, 16.324], [9.461, 0.794, 8.571], [3.743, 1.508, 8.697], [9.966, 0.881, 7.042], [5.182, 8.186, 10.494], [0.534, 10.145, 6.729], [2.902, 4.169, 5.873], [2.411, 9.718, 8.468], [6.394, 6.082, 9.784], [6.595, 4.036, 5.213], [4.117, 5.929, 11.094], [0.008, 2.388, 6.765], [7.714, 8.853, 13.447], [8.121, 2.302, 12.236], [6.213, 6.729, 12.467], [2.763, 7.851, 11.524], [0.559, 6.25, 8.58], [9.084, 4.483, 5.811], [7.595, 7.252, 13.174], [1.488, 8.949, 7.383], [4.831, 3.552, 9.688], [8.576, 0.774, 6.231], [6.12, 1.372, 5.55], [6.996, 5.216, 7.512], [7.029, 0.372, 6.486], [2.321, 6.244, 10.902], [2.605, 8.134, 6.497], [6.599, 0.377, 8.11], [6.583, 7.89, 6.04], [3.687, 4.071, 15.634], [3.439, 10.084, 17.076], [6.589, 5.806, 23.359], [1.67, 0.558, 21.553], [4.706, 4.301, 19.317], [2.781, 9.305, 21.835], [2.673, 6.868, 15.582], [9.446, 4.056, 21.354], [5.534, 2.668, 18.577], [1.756, 4.31, 18.648], [0.211, 5.521, 19.202], [9.163, 4.197, 19.265], [4.146, 2.308, 23.323], [1.736, 9.209, 18.102], [0.194, 0.554, 22.94], [4.2, 0.558, 21.359], [9.395, 2.307, 23.314], [2.784, 2.307, 21.844], [8.031, 5.805, 21.831], [9.394, 5.81, 23.31], [6.59, 9.301, 23.36], [5.906, 8.124, 16.498], [1.338, 2.306, 23.367], [5.445, 0.552, 22.944], [4.197, 4.055, 21.36], [1.6, 0.716, 18.477], [2.06, 0.632, 12.874], [6.916, 4.053, 21.552], [4.314, 7.559, 19.333], [5.444, 7.552, 22.937], [0.106, 9.292, 19.307], [5.444, 4.054, 22.945], [8.032, 2.304, 21.837], [8.246, 5.948, 19.74], [3.016, 5.661, 19.752], [1.667, 4.056, 21.554], [8.386, 7.709, 17.422], [5.616, 5.997, 18.753], [9.444, 7.554, 21.348], [6.917, 0.554, 21.55], [0.24, 2.894, 18.887], [2.864, 9.044, 19.774], [7.345, 2.06, 17.75], [0.192, 4.055, 22.943], [3.981, 8.487, 16.048], [2.781, 5.807, 21.837], [1.336, 5.808, 23.361], [9.448, 0.559, 21.352], [6.242, 0.942, 13.725], [4.195, 7.553, 21.353], [6.589, 2.302, 23.363], [3.819, 1.337, 18.032], [8.671, 0.462, 17.889], [8.29, 2.302, 19.646], [10.168, 0.831, 19.229], [7.919, 4.131, 17.667], [3.038, 2.79, 19.447], [4.389, 2.767, 13.873], [7.996, 2.227, 15.762], [0.192, 7.555, 22.935], [8.139, 8.995, 19.688], [1.663, 7.556, 21.543], [4.147, 9.303, 23.31], [8.031, 9.304, 21.829], [7.026, 9.333, 18.026], [6.014, 0.543, 17.461], [6.915, 7.555, 21.542], [1.338, 9.302, 23.36], [9.556, 7.498, 19.179], [9.396, 9.306, 23.305], [4.145, 5.808, 23.315], [7.809, 6.582, 14.63], [0.229, 6.598, 15.072], [4.628, 9.407, 12.752], [5.568, 8.996, 19.203], [3.43, 2.23, 16.394], [3.11, 5.038, 13.896], [7.736, 0.239, 12.596], [6.624, 3.13, 14.024], [0.203, 8.984, 13.764], [5.65, 4.5, 15.564], [3.802, 4.17, 12.276], [6.873, 5.981, 16.792], [1.733, 7.499, 13.637], [5.589, 1.419, 11.266], [9.255, 0.682, 14.025], [0.468, 9.588, 16.353], [5.986, 3.883, 11.865], [4.343, 0.942, 12.772], [9.377, 8.258, 15.394], [3.676, 4.541, 17.608], [1.065, 10.514, 14.713], [2.132, 4.685, 11.334], [0.376, 1.82, 15.568]]}, "run_times": ["melt and quench of 2 cells with the learned potential PET-MAD, 64 runs (166 atoms): 2,063 to 6,118 s each on 4 vCPUs (AMD EPYC, Intel Xeon).", "r²SCAN relaxation, 128 runs (166 atoms): 125 to 1,102 s each on 16 vCPUs (AMD EPYC, Intel Xeon).", "HSE06 single point, 4 runs (166 atoms): 423 to 1,475 s each on 16 vCPUs (AMD EPYC, Intel Xeon)."]}